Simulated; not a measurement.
{"material": "amorphous As₁₉Ge₆Se₇₅", "nominal_atomic_percent": {"As": 19.0, "Ge": 6.0, "Se": 75.0}, "how_its_cells_were_made": "A learned potential (a NEP) cooled 6 melts of about 100 atoms (starting temperature 1200 K) at 0.7 K/ps, under 0.3 GPa, and another, PET-MAD, annealed them. VASP, in r²SCAN+rVV10 without spin, then relaxed each glass's atoms and volume at 0 K. The melts were cooled under a load, which was chosen to bring six trial glasses near their measured densities. So fast a quench leaves more disorder than a real glass has, and the composition may really crystallise or unmix.", "cell": "Number 4 of 6. One cell's values scatter about the glass's.", "atoms_in_the_cell": {"As": 20, "Ge": 6, "Se": 77}, "structure": {"method": "A learned potential's quench, last relaxed in r²SCAN+rVV10 by our DFT code.", "cubic_cell_side_angstrom": 14.665, "positions_angstrom": {"As": [[7.33, 7.49, 12.9], [1.25, 10.59, 4.9], [13.22, 9.66, 0.53], [6.83, 12.4, 4.0], [3.94, 0.4, 0.19], [0.8, 4.07, 12.31], [7.07, 10.21, 10.69], [7.75, 2.59, 10.23], [4.23, 7.0, 7.58], [10.04, 7.31, 4.55], [8.19, 3.31, 13.69], [6.26, 7.16, 3.09], [12.95, 2.89, 2.59], [3.54, 6.35, 10.85], [7.77, 9.61, 1.1], [10.56, 14.56, 11.36], [13.65, 14.24, 8.47], [9.85, 9.4, 7.35], [13.46, 6.96, 10.67], [7.32, 13.8, 10.57]], "Ge": [[12.34, 12.73, 0.47], [0.56, 11.34, 7.9], [4.47, 4.66, 5.02], [10.66, 4.93, 1.89], [7.11, 2.77, 6.68], [1.48, 1.36, 2.44]], "Se": [[10.6, 9.49, 9.63], [2.56, 13.97, 2.92], [8.53, 13.02, 8.61], [9.43, 2.98, 7.18], [13.84, 0.68, 2.34], [1.25, 12.91, 13.93], [10.81, 2.61, 1.44], [2.48, 4.18, 10.58], [2.07, 13.89, 5.26], [1.08, 8.21, 4.76], [10.19, 13.15, 1.5], [5.33, 12.14, 5.9], [4.0, 2.41, 4.41], [13.84, 1.73, 9.49], [13.13, 0.05, 13.96], [13.08, 2.45, 6.22], [13.77, 11.54, 1.96], [4.14, 6.05, 3.1], [1.0, 6.1, 13.56], [10.93, 7.32, 6.78], [8.7, 1.64, 3.65], [12.83, 13.85, 11.81], [12.11, 11.03, 13.5], [6.38, 9.92, 8.39], [7.6, 10.15, 4.6], [1.47, 13.31, 11.61], [5.96, 1.34, 1.18], [8.64, 7.06, 10.87], [11.14, 8.83, 1.55], [2.42, 2.26, 0.47], [10.62, 5.0, 4.27], [2.75, 8.53, 1.63], [10.28, 1.97, 12.24], [2.45, 10.23, 6.99], [6.84, 1.08, 5.03], [9.04, 12.9, 12.11], [0.79, 7.66, 11.8], [8.93, 4.35, 9.03], [6.68, 4.95, 5.78], [2.38, 0.83, 11.55], [10.55, 12.97, 3.78], [4.51, 0.7, 12.49], [5.24, 11.86, 2.31], [14.01, 3.98, 0.74], [10.5, 0.55, 4.65], [2.47, 9.42, 14.17], [5.59, 8.91, 4.63], [1.66, 2.9, 4.23], [6.72, 11.71, 0.5], [10.05, 0.09, 8.96], [5.87, 2.2, 8.6], [14.19, 10.54, 9.9], [10.4, 6.01, 12.01], [0.15, 2.93, 7.69], [11.89, 8.67, 3.8], [13.42, 4.61, 11.19], [5.56, 8.82, 11.94], [12.02, 11.36, 9.42], [5.8, 8.21, 0.94], [7.82, 8.18, 7.77], [13.39, 0.11, 6.11], [6.59, 3.89, 11.92], [0.55, 7.97, 2.49], [2.86, 5.21, 6.66], [3.2, 11.65, 14.29], [5.66, 12.15, 10.95], [7.17, 4.29, 1.03], [4.21, 14.15, 6.21], [8.81, 6.02, 0.92], [11.98, 7.69, 12.45], [7.62, 1.01, 14.21], [12.66, 5.95, 1.05], [13.81, 11.27, 6.02], [1.31, 13.57, 8.32], [5.37, 5.86, 9.34], [2.51, 7.7, 9.13], [8.8, 9.28, 13.59]]}}, "density": {"method": "The volume that VASP's r²SCAN+rVV10 gave after the learned potential's quench.", "known_error": "It was about 4% under the measured density in 32 chalcogenide glasses and films.", "g_per_cm3": 4.22}, "thermal_conductivity": {"method": "Calculated by the harmonic theory of Allen and Feldman, in r²SCAN+rVV10 without spin, by our plane-wave PAW DFT code. That relaxed the cell's atoms again at its volume, to 0.003 eV/Å, and found its force constants by perturbation theory, at 300 eV and Γ. They were interpolated to 4×4×4 wavevectors, with the long-ranged forces of the Born charges. A mode's diffusivity sums its couplings to the others by the heat flux, and we gave that sum's delta function a Gaussian's standard deviation of 0.36 meV, which is four spacings of the lower half of the modes. The modes have Bose–Einstein statistics, and the structure is frozen at every temperature. Anharmonicity, the long free paths of sound waves, any electrons' heat and a film's interfaces are left out.", "known_error": "It usually reads low, and it failed its check on changes. For about 35 chalcogenide glasses and films at room temperature, it gave a median of about 0.75 of the measured value, and 0.6 to 1.15 for eight in ten. Most bulk selenides read about 0.7, as did Ge₂Sb₂Te₅, the best-measured film, while one laboratory's films and two Te-rich glasses mostly read high. It followed the changes among bulk Ge–Ga–Se glasses, but among like tellurides it did worse than assuming none. Other temperatures are unchecked, and many such glasses soften or crystallise below 600 K.", "at_300_k_w_per_m_k": 0.134, "along_x_y_and_z_at_300_k_w_per_m_k": [0.135, 0.125, 0.144], "by_temperature_w_per_m_k": {"100 K": 0.122, "150 K": 0.129, "200 K": 0.132, "250 K": 0.134, "300 K": 0.134, "400 K": 0.135, "500 K": 0.136, "600 K": 0.136}}, "dielectric_response": {"method": "Perturbation theory in r²SCAN+rVV10 by our DFT code, on one shifted k-point, with the ions' part from the harmonic modes at Γ. One soft mode can dominate that part in a cell.", "known_error": "These weren't checked against measurements, and defect levels in a quenched cell's gap can inflate them. In 99 chalcogenide cells the electronic constant was a median 6% above that of a method in VASP, and the static one 9%.", "electronic_dielectric_constant": 7.07, "static_dielectric_constant": 9.15, "mean_born_charges_e": {"As": 1.65, "Ge": 2.55, "Se": -0.63}}, "run_times": ["r²SCAN+rVV10 relaxation, perturbation theory with a field and Allen–Feldman sums in our DFT code (103 atoms): 1,293 s on 16 vCPUs (AMD EPYC)."]}